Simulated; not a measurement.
{"formula": "Rb3Ce2BiSe6", "space_group": "C2/m", "property": "band gap and magnetic moments under pressure", "method": {"name": "r²SCAN+rVV10, from cells of slightly less and more volume with the shape and atoms relaxed, at 0 K", "program": "dft", "known_error": "In our tests of r²SCAN on nine mostly stiff crystals without moments, the gap's dE/d ln V was on average 1.0 eV from the measured one and its dE/dP 7 meV per GPa, though a soft crystal's error per GPa can be many times that, and those tests say nothing of a magnet's slopes."}, "notes": ["The slopes leave out spin–orbit coupling, which can change them.", "The remaining notes are on the crystal's structure and ground state.", "r²SCAN leaves the 4f electron of trivalent Ce at the Fermi level, which can make an insulator a metal. A partly filled 4f shell has several states in r²SCAN, and a calculation can end in one that is up to 0.1 eV per atom above the lowest.", "With spin–orbit coupling a gap in r²SCAN+rVV10 is usually too narrow, so it needn't be nearer the real one than the gap without.", "r²SCAN+rVV10 can choose the wrong magnetic order, or give one to a crystal that really has none."], "caution": "Some of these results are doubtful; see the notes after them.", "structure": {"cell": {"a": 7.554, "b": 13.077, "c": 8.283, "beta": 107.67}, "sites": [["Rb", "2a", 0, 0, 0], ["Rb", "4g", 0, 0.3339, 0], ["Ce", "4h", 0, 0.1667, 0.5], ["Bi", "2d", 0, 0.5, 0.5], ["Se", "4i", 0.2364, 0, 0.7037], ["Se", "8j", 0.2335, 0.3343, 0.7039]], "relaxed_in": "r²SCAN+rVV10", "starting_structure": "a calculated one from the Alexandria database"}, "values": {"gap_slope_with_pressure_meV_per_GPa": -15.0, "gap_slope_with_log_volume_eV": 0.56, "least_direct_gap_slope_with_log_volume_eV": 0.54, "log_moment_slope_with_log_volume": 0.07, "hydrostatic_bulk_modulus_GPa": 37.2}, "ground_state": {"method": "r²SCAN+rVV10", "program": "dft", "energy_above_hull_meV_per_atom": 0, "band_gap_eV": 1.07, "band_gap_with_spin_orbit_eV": 0.81, "magnetic_order": "antiferromagnetic"}, "notes_on_the_results": {"notes": ["With 2% less and more volume (steps of 0.02 in ln V), and the shape and atoms relaxed, in the same magnetic order, the pressure changes by +0.78 and −0.71 GPa, which is a bulk modulus of 37.2 GPa. Each 1% of volume changes a by 0.30%, b by 0.31% and c by 0.38%, and the angles too.", "The r²SCAN+rVV10 gap changes by −12 meV when squeezed and by +11 meV when stretched, so dE/d ln V is 0.56 eV and dE/dP is −15.0 meV per GPa.", "The gap stays direct, so the least direct gap has nearly the same slope.", "The integral of the spin density's size, which is 0.19 μB per atom, changes by −0.15% when squeezed and by +0.15% when stretched, so d ln m/d ln V is 0.07.", "A slope of under 1 eV in the volume is within the method's error, so even its sign is unsure.", "The remaining notes are on the crystal's structure and ground state.", "Beside the open 4f shell of trivalent Ce, the gap in r²SCAN+rVV10 usually opens at the 4f levels, and one of this size was typically a third of HSE06's in our tests."]}, "run_times": {"this_property": ["r²SCAN+rVV10 relaxation in a fixed cell, 7 runs (12 atoms, 100 k-points, spin-polarised): from 3.7 min (3 steps) to 8.2 min (4 steps) on 16 vCPUs (Intel Xeon), summing to 39 min.", "r²SCAN+rVV10 single point with band energies, 3 runs (12 atoms, 100 k-points, spin-polarised): from 2.3 min (bands at 36 k-points) to 3.0 min (bands at 58 k-points) on 16 vCPUs (Intel Xeon), summing to 7.8 min.", "Together these used 12 vCPU-hours."]}}